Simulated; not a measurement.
{"formula": "ZrPt4Al3", "space_group": "R-3m", "property": "electric field gradients and quadrupole couplings", "method": {"name": "r²SCAN", "program": "dft", "known_error": "These runs use's own PAW data, which differ from the ground state's."}, "notes": ["The gradients are for atoms at rest. Vzz is the tensor's principal value of largest size. A coupling is the size of eQVzz/h, for the isotope's tabulated quadrupole moment Q (Stone, IAEA, INDC(NDS)-0833, 2021). A site's number counts its element's sites in the structure's order.", "Spin–orbit coupling is left out, which can move the gradients at and beside Pt. In our tests it moved some heavy elements' by next to nothing, and Bi's in Bi₂Se₃ by over half."], "caution": "Some of these results are doubtful; see the notes after them.", "values": {"sites": {"Zr": {"Vzz_1e21_V_per_m2": -2.89, "asymmetry": 0.0, "isotope": "91Zr", "quadrupole_coupling_size_MHz": 12.3, "highest_NQR_line_MHz": 3.7}, "Pt1": {"Vzz_1e21_V_per_m2": -1.69, "asymmetry": 0.0, "Vzz_axis": "along c (towards a neighbouring Al)"}, "Pt2": {"Vzz_1e21_V_per_m2": 6.73, "asymmetry": 0.0, "Vzz_axis": "along c (towards a neighbouring Al)"}, "Al1": {"Vzz_1e21_V_per_m2": -0.4, "asymmetry": 0.0, "isotope": "27Al", "quadrupole_coupling_size_MHz": 1.42, "highest_NQR_line_MHz": 0.427}, "Al2": {"Vzz_1e21_V_per_m2": 2.91, "asymmetry": 0.0, "isotope": "27Al", "quadrupole_coupling_size_MHz": 10.3, "highest_NQR_line_MHz": 3.09}}}, "structure": {"cell": {"a": 4.252, "c": 24.195}, "sites": [["Zr", "3a", 0, 0, 0], ["Pt", "6c", 0, 0, 0.1322], ["Pt", "6c", 0, 0, 0.3971], ["Al", "3b", 0, 0, 0.5], ["Al", "6c", 0, 0, 0.247]], "relaxed_in": "r²SCAN", "starting_structure": "a calculated one from the Alexandria database"}, "ground_state": {"method": "r²SCAN", "program": "dft", "energy_above_hull_meV_per_atom": 87, "magnetic_order": "none"}, "notes_on_the_results": {"notes": ["At Pt1, a coarser mesh of k-points changes the gradient by 13%.", "By Löwdin's projections in the DFT code, Pt1's d orbitals hold 9.05 electrons, and dxy + dx²−y² − (dxz + dyz)/2 − dz² is 0.00, with z along the axis of Vzz; Pt2's d orbitals hold 9.00 electrons, and dxy + dx²−y² − (dxz + dyz)/2 − dz² is −0.06, with z along the axis of Vzz. These counts move charge from anions to cations, so they compare only between sites with like neighbours, and to about 0.03 electron. A positive imbalance makes Vzz more positive, but uneven p orbitals, which aren't counted, often outweigh it.", "The gradient at Pt1 and Pt2 is what is left of large parts that cancel.", "At Zr, Al1 and Al2, a coarser mesh of k-points may change the gradient by up to a quarter, or by 0.04 × 10²¹ V/m² where it is small.", "We haven't compared a gradient at Pt1 and Pt2 with measurement, so the known error doesn't cover it."]}, "run_times": {"this_property": ["r²SCAN single point with electric field gradients (8 atoms, 3,200 k-points): 66 s on 4 vCPUs (Intel Xeon).", "r²SCAN single point with electric field gradients on a coarser k-mesh as a check (8 atoms, 1,728 k-points): 53 s on 4 vCPUs (Intel Xeon).", "r²SCAN single point (8 atoms, 722 k-points): 18 s on 4 vCPUs (AMD EPYC).", "Together these used 9.1 vCPU-minutes."]}}